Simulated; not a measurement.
{"formula": "BaAlSn3", "space_group": "I4mm", "property": "Bader charges", "method": {"name": "r²SCAN, with Bader's analysis of the density", "program": "our DFT code", "known_error": "In our tests on over 100 crystals, our DFT code's and VASP's mean charges of an element differed by 0.01 e in the median, and by about 0.3 e at most, in perchlorates, where our DFT code's match a calculation with all the electrons."}, "notes": ["Sites are numbered by element in the order of the structure's list, and are given only where an element's atoms differ by 0.05 e or more.", "A Bader charge is not an oxidation state: in a salt it's usually smaller, and in an alloy it also counts how the atoms share the space.", "Our own script averages the atoms' charges, and gives any maximum of the density on a bond between two like atoms of a non-metal or metalloid to those atoms.", "Electrons between the atoms, as in an electride, count as an atom's unless the density has a maximum there.", "The values leave out spin–orbit coupling.", "The remaining notes are on the crystal's structure and ground state.", "r²SCAN puts grey tin, the reference for Sn, about 0.1 eV per atom too far below white tin, the metal (against the real difference in Mehl et al., arXiv:2010.07168). So a metal's formation energy can be about 0.1 eV too high for each Sn atom, as our fit to measured intermetallics also finds, with a wide scatter. That changes its energy above the hull only where elemental Sn is a competing phase."], "values": {"mean_charges_e": {"Ba": 1.29, "Al": 0.81, "Sn": -0.7}, "charges_of_unlike_sites_e": {"Sn1": -0.65, "Sn2": -0.73}, "mean_basin_volumes_Å3": {"Ba": 29.2, "Al": 16.7, "Sn": 34.3}}, "structure": {"cell": {"a": 5.334, "c": 10.448}, "sites": [["Ba", "2a", 0, 0, 0], ["Al", "2a", 0, 0, 0.3536], ["Sn", "2a", 0, 0, 0.6182], ["Sn", "4b", 0, 0.5, 0.2512]], "relaxed_in": "r²SCAN", "starting_structure": "a calculated one from the Alexandria database"}, "ground_state": {"method": "r²SCAN", "program": "our DFT code", "energy_above_hull_meV_per_atom": 58, "magnetic_order": "none"}, "notes_on_the_results": {"notes": ["The remaining notes are on the crystal's structure and ground state.", "The crystal's relaxation began in space group Fmm2 with 5 atoms in the primitive cell, and ended within 0.03 Å of the higher symmetry of space group I4mm."]}, "run_times": {"this_property": ["Our DFT code, r²SCAN single point with Bader charges (5 atoms, 600 k-points): 26 s on 4 vCPUs (Intel Xeon)."]}}